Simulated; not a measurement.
{"formula": "ZrCo", "space_group": "Pm-3m", "property": "relaxed structure and ground state", "method": {"name": "PBE+D3", "program": "dft", "in_general": "The crystal is relaxed with density functional theory in a plane-wave PAW code, using PBE+D3, with spin. That is PBE, a GGA functional, with the D3(BJ) correction for dispersion forces. DFT starts from a learned potential's guess (PET-MAD or PET-OMat) where that lies near the starting structure, and from the starting structure too where the guess goes far. A few collinear magnetic orders are tried wherever a moment survives, and the relaxation keeps the starting symmetry unless such an order lowers it. All this is at 0 K, for perfectly ordered crystals, without zero-point energy, spin–orbit coupling or a Hubbard U."}, "structure": {"cell": {"a": 3.156}, "sites": [["Zr", "1a", 0, 0, 0], ["Co", "1b", 0.5, 0.5, 0.5]], "relaxed_in": "PBE+D3", "starting_structure": "a measured one from the Crystallography Open Database", "before_relaxation": {"space_group": "Pm-3m", "cell": {"a": 3.194}, "sites": [["Zr", "1a", 0, 0, 0], ["Co", "1b", 0.5, 0.5, 0.5]]}}, "values": {"volume_Å3_per_atom": 15.72, "density_g_per_cm3": 7.93, "formation_energy_eV_per_atom": -0.324, "band_gap_eV": 0.0, "magnetic_order": "antiferromagnetic", "net_spin_moment_μB_per_formula_unit": 0.0, "largest_atomic_spin_moment_μB": 0.95}, "measured": ["Measured at an unlisted temperature: a = 3.194 Å (Vestnik Moskovskogo Universiteta, Khimiya 23, 35, 1968; COD 1524036). The relaxed volume is 3.5% smaller."], "notes_on_the_results": {"notes": ["Relaxed ZrCo: space group Pm-3m, 2 atoms in the primitive cell, 15.72 Å³ per atom, 7.93 g/cm³", "Neighbours: Zr has 8 Co at 2.73 Å and 6 Zr at 3.16 Å. Co has 8 Zr at 2.73 Å and 6 Co at 3.16 Å.", "Formation energy: −0.324 eV per atom, from hcp Zr (space group P6_3/mmc) and ferromagnetic hcp Co (space group P6_3/mmc).", "Magnetism: undecided, since the lowest states are too close to rank with confidence. One has a net moment of 0.9 μB per formula unit, and the results here are for another, which is antiferromagnetic, with no net moment. Spins are opposed in 1/6 of the Co–Co pairs at 3.16 Å and in 1/3 at 4.46 Å. The spins form (100) layers 3.2 Å apart, two up and two down. The moments within atomic spheres, whose radii are about 0.4 of each atom's shortest bond and so grow with it, are Zr ±0.06 and 0.00; Co ±0.95 μB.", "This is the lowest state found from seven collinear starts. On the structure relaxed from parallel spins, rougher runs with fewer k-points give the states these energies in meV per Co, by the share of Co–Co pairs that are opposed: parallel, 0; this order (1/6 at 3.16 Å), +4.6; all at 3.16 Å (0.7 μB on Co), +9.9; half at 3.16 Å (0.6 μB on Co), +12.2. With each relaxed and with the full k-points, this state lies 3.8 meV per Co below parallel spins. The list leaves out further states, from +15.9 up.", "This order strains the crystal by up to 1.9%, which is averaged out in the structure above.", "Band gap (PBE+D3): none, so it is a metal. The density of states at the Fermi level, averaged over about 0.1 eV, is 0.72 per eV per atom."]}, "run_times": {"this_calculation": ["The learned potential PET-OMat, first guess at the structure, which DFT may not use (2 atoms): 5 s on 4 vCPUs (AMD EPYC).", "PBE+D3 single point, 10 runs: from 1 s (2 atoms, 13×13×13 k-mesh, light settings) to 14 s (8 atoms, 512 k-points, spin-polarised, light settings) on 4 vCPUs (AMD EPYC), summing to 66 s.", "PBE+D3 single point (8 atoms, 1,728 k-points, spin-polarised): 17 s on 16 vCPUs (AMD EPYC).", "PBE+D3 relaxation, 5 runs (spin-polarised): from 11 s (4 atoms, 9×9×9 k-mesh, 4 steps) to 67 s (8 atoms, 288 k-points, 7 steps) on 4 vCPUs (AMD EPYC), summing to 2.4 min.", "PBE+D3 relaxation (8 atoms, 1,728 k-points, spin-polarised, 4 steps): 46 s on 16 vCPUs (AMD EPYC).", "PBE+D3 single point with band energies (8 atoms, 1,728 k-points, bands at 198 k-points, spin-polarised): 19 s on 16 vCPUs (AMD EPYC).", "s-dftd3, D3 dispersion energies at several volumes (2 atoms): 1 s on 4 vCPUs (AMD EPYC).", "Together these used 36 vCPU-minutes."]}}